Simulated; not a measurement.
{"formula": "Eu3NbO6", "space_group": "P2_1/c", "property": "band gap and magnetic moments under pressure", "method": {"name": "r²SCAN, from cells of slightly less and more volume with the shape and atoms relaxed, at 0 K", "program": "dft", "known_error": "In our tests of r²SCAN on nine mostly stiff crystals without moments, the gap's dE/d ln V was on average 1.0 eV from the measured one and its dE/dP 7 meV per GPa, though a soft crystal's error per GPa can be many times that, and those tests say nothing of a magnet's slopes."}, "notes": ["The remaining notes are on the crystal's structure and ground state.", "r²SCAN can make the volume of a compound of divalent Eu 5% too small.", "r²SCAN puts europium's filled 4f states too high, so the real gap may be much wider than r²SCAN's.", "r²SCAN can choose the wrong magnetic order, or give one to a crystal that really has none."], "caution": "Some of these results are doubtful; see the notes after them.", "structure": {"cell": {"a": 5.75, "b": 6.009, "c": 10.078, "beta": 124.76}, "sites": [["Eu", "2a", 0, 0, 0], ["Eu", "4e", 0.2633, 0.0567, 0.7456], ["Nb", "2d", 0.5, 0, 0.5], ["O", "4e", 0.1573, 0.0508, 0.274], ["O", "4e", 0.2732, 0.6786, 0.0546], ["O", "4e", 0.3983, 0.2233, 0.07]], "relaxed_in": "r²SCAN", "starting_structure": "a calculated one from the Materials Project"}, "values": {"gap_slope_with_pressure_meV_per_GPa": 1.2, "gap_slope_with_log_volume_eV": -0.17, "least_direct_gap_slope_with_log_volume_eV": -0.22, "log_moment_slope_with_log_volume": 0.01, "hydrostatic_bulk_modulus_GPa": 138}, "ground_state": {"method": "r²SCAN", "program": "dft", "energy_above_hull_meV_per_atom": 0, "band_gap_eV": 0.06, "magnetic_order": "ferromagnetic", "kind_of_order_is_decided_in_this_method": false}, "notes_on_the_results": {"notes": ["With 1% less and more volume (steps of 0.01 in ln V), and the shape and atoms relaxed, in the same magnetic order, the pressure changes by +1.42 and −1.35 GPa, which is a bulk modulus of 138 GPa. Each 1% of volume changes a by 0.31%, b by 0.27% and c by 0.35%, and the angles too.", "The r²SCAN gap changes by +2 meV when squeezed and by −2 meV when stretched, so dE/d ln V is −0.17 eV and dE/dP is 1.2 meV per GPa.", "The least direct gap changes by +2 meV when squeezed and by −2 meV when stretched, so its dE/d ln V is −0.22 eV and its dE/dP is 1.6 meV per GPa.", "The integral of the spin density's size, which is 2.04 μB per atom, changes by −0.01% when squeezed and by +0.01% when stretched, so d ln m/d ln V is 0.01. The net moment doesn't change.", "A slope of under 1 eV in the volume is within the method's error, so even its sign is unsure.", "The remaining notes are on the crystal's structure and ground state.", "Its Eu has a moment of about 6 μB, which marks it as trivalent, or nearly so. The real trivalent ion has no moment in its ground state, since its orbital moment, which is left out here, cancels its spin. r²SCAN also puts its one empty majority-spin 4f level at or just above the Fermi level, which closes any real gap or makes it far too narrow.", "The magnetic order is undecided, since the lowest states are too close to rank with confidence."]}, "run_times": {"this_property": ["r²SCAN relaxation in a fixed cell, 7 runs (20 atoms, 288 k-points, spin-polarised): from 46 s (1 step) to 2.3 min (4 steps) on 16 vCPUs (AMD EPYC), summing to 12 min.", "r²SCAN single point with band energies, 3 runs (20 atoms, 288 k-points, spin-polarised): from 69 s (bands at 255 k-points) to 84 s (bands at 245 k-points) on 16 vCPUs (AMD EPYC), summing to 3.8 min.", "Together these used 4.1 vCPU-hours."]}}